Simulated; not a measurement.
{"series": "Al(hfac)Cl* (hfac is hexafluoroacetylacetonate, C5HO2F6), on the clean faces of conductors", "what_changes": "the face", "about": "These values are gathered from the members' own records, and the series may have further members that aren't given here. A pair of members is compared in the methods that have both. The methods disagree on it if two put it in opposite orders, each by more than any stated margin, and it's otherwise too close to tell if one is within that margin. Signs are counted likewise. A percentage is null where the mean size is within the margin. Agreement between methods doesn't show that they're right.", "quantities": [{"quantity": "the energy of Al(solid) + HCl(g) + 2 H2O(g) + 5 CH4(g) + 6 HF(g) → Al(hfac)Cl* + 15 H2(g), in eV", "methods_and_checks": ["Plane-wave PAW DFT. rev-vdW-DF2 made the structures and vibrations, from starts that learned potentials proposed, and r²SCAN+rVV10, optB88-vdW and RPBE are single points on those structures. optB88-vdW is close kin to rev-vdW-DF2, so their agreement shows little, and RPBE has no dispersion, so it binds large fragments too weakly. A star marks what is adsorbed. Each fragment is alone in its cell on a clean face, where a film that grows is crowded and rough. Energies are electronic, with no zero-point energy unless they say so. Against 9 binding energies of H, O and small molecules on Ru, Rh and Ir, derived from measurements, the mean absolute error was 0.33 eV (29% of the mean size) in rev-vdW-DF2, 0.49 (43%) in r²SCAN+rVV10, 0.33 (29%) in optB88-vdW and 0.29 (25%) in RPBE. In rev-vdW-DF2, all of them were too strong. RPBE's error is mostly that of NH₃ and two alkanes, which it binds too weakly or not at all. In rev-vdW-DF2, 7 differences between them of over 0.2 eV (0.61 on average) were 25% off, and 100% had the right sign. So rev-vdW-DF2 missed our pass mark (0.2 eV and 25%, with differences under 50% off and 85% right in sign). Trends between faces are barely tested. No measured case had a halogen, a precursor or a large ligand, or was on Mo or a compound. In all 26 whole reactions that were checked against tabulated enthalpies (of metal halides, carbonyls and RuO₄), all four methods put the way from the gaseous precursor to the film too far uphill, by a mean 1.6 to 1.9 eV a molecule (47% to 57% of the mean size). Their spread doesn't show this error, and how it's shared among the steps is unknown."], "members": [{"member": "η₂-CuAl(001)", "rev-vdW-DF2": 4.16, "r²SCAN+rVV10": 4.58, "optB88-vdW": 3.42, "RPBE": 7.68}, {"member": "θ-CuAl₂(001)", "rev-vdW-DF2": 4.64, "r²SCAN+rVV10": 5.14, "optB88-vdW": 3.93, "RPBE": 7.95}, {"member": "θ-CuAl₂(101)", "rev-vdW-DF2": 5.17, "r²SCAN+rVV10": 5.62, "optB88-vdW": 4.48, "RPBE": 8.6}], "agreement": {"margin": 0.05, "all methods but RPBE": {"on_each_member's_sign": {"agree": 3, "disagree": 0}, "on_each_pair's_order": {"agree": 3, "disagree": 0}}, "all methods": {"on_each_member's_sign": {"agree": 3, "disagree": 0}, "on_each_pair's_order": {"agree": 3, "disagree": 0}}, "r²SCAN+rVV10 against rev-vdW-DF2": {"on_each_member's_sign": {"agree": 3, "disagree": 0}, "on_each_pair's_order": {"agree": 3, "disagree": 0}, "mean_difference": 0.457, "mean_absolute_difference_as_percent_of_the_mean_size": 9.8, "mean_absolute_difference_in_changes_between_members_as_percent_of_their_mean_size": 7.9}, "optB88-vdW against rev-vdW-DF2": {"on_each_member's_sign": {"agree": 3, "disagree": 0}, "on_each_pair's_order": {"agree": 3, "disagree": 0}, "mean_difference": -0.713, "mean_absolute_difference_as_percent_of_the_mean_size": 15.3, "mean_absolute_difference_in_changes_between_members_as_percent_of_their_mean_size": 5.0}, "RPBE against rev-vdW-DF2": {"on_each_member's_sign": {"agree": 3, "disagree": 0}, "on_each_pair's_order": {"agree": 3, "disagree": 0}, "mean_difference": 3.42, "mean_absolute_difference_as_percent_of_the_mean_size": 73.4, "mean_absolute_difference_in_changes_between_members_as_percent_of_their_mean_size": 20.8}}}]}